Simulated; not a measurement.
{"formula": "K4SrNp3O12", "space_group": "Im-3m", "property": "magnetic ground state among collinear orders", "method": {"name": "r²SCAN+U (U = 1 eV on Np)", "program": "dft", "known_error": "Our tests don't give its error for the magnetic order of a compound of Np or Pu, and it can choose the wrong order, or give one to a crystal that really has none."}, "notes": ["The moments are spins alone, and a site's is that within a sphere whose radius is about 0.4 of its atom's shortest bond.", "A label such as O2 counts that element's sites, in the structure's order.", "The values with spin–orbit coupling rest on a further run, with no atom moved and the spins started along c. All the others leave it out. A small change in an actinide's spin doesn't show that the coupling matters little.", "The moments on neptunium are the spins alone, without the orbital moment, which opposes the spin and is usually as large or larger. The real moments on neptunium, and their order, may be quite different, or they may vanish.", "With spin–orbit coupling a gap in r²SCAN+U is usually too narrow, so it needn't be nearer the real one than the gap without."], "caution": "Some of these results are doubtful; see the notes after them.", "structure": {"cell": {"a": 8.639}, "sites": [["K", "8c", 0.25, 0.25, 0.25], ["Sr", "2a", 0, 0, 0], ["Np", "6b", 0, 0.5, 0.5], ["O", "12d", 0.25, 0, 0.5], ["O", "12e", 0.2794, 0, 0]], "relaxed_in": "r²SCAN+U (U = 1 eV on Np)", "starting_structure": "a calculated one from the Alexandria database"}, "values": {"magnetic_order": "antiferromagnetic", "kind_of_order_is_decided_in_this_method": true, "net_moment_μB_per_formula_unit": 0.0, "site_moments_μB": {"Np": [0.96, -0.96], "O2": [0.05, -0.05]}, "with_spin_orbit": {"sizes_of_spin_moments_μB": {"Np": 0.9}}, "without_it_on_the_same_k_points": {"sizes_of_spin_moments_μB": {"Np": 0.96}}, "list_of_orders": [{"order": "the ground state's order (spins opposed in all of the Np–Np pairs at 4.32 Å)", "energy_meV_per_magnetic_atom": -15.7}, {"order": "spins opposed in 2/3 of the Np–Np pairs at 4.32 Å", "energy_meV_per_magnetic_atom": -10.4}, {"order": "spins opposed in 1/3 of the Np–Np pairs at 4.32 Å", "energy_meV_per_magnetic_atom": -5.2}, {"order": "parallel spins", "energy_meV_per_magnetic_atom": 0}]}, "ground_state": {"method": "r²SCAN+U", "program": "dft", "energy_above_hull_meV_per_atom": 0}, "notes_on_the_results": {"notes": ["By their coarse meshes of k-points, the list's energies can be several meV off.", "Spins are opposed in all of the Np–Np pairs at 4.32 Å and in none at 6.11 Å. The spins form alternating (111) layers, 2.5 Å apart. The pairs that O bridges at over 140° are Np–O–Np at 4.32 Å (180°), all opposed.", "This is the lowest state found from five collinear starts. The list's distances and energies, per Np, are from rougher runs with fewer k-points, on the structure relaxed from parallel spins. With the full k-points, and relaxed only where that promised a gain, this state lies 15.7 meV per Np below parallel spins. Relaxing this order promised next to no gain, so its structure is the one to which the parallel start relaxed. The list leaves out the state without moments, which lies at +899.", "The electrons with a U may settle in several states, and this is the lowest that a search found in this cell.", "The ground state's band edges weren't searched for again with spin–orbit coupling, so its gap with that may be too wide."]}}